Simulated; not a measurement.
{"formula": "CaMg14Ti", "space_group": "Pm", "property": "relaxed structure and formation energy", "method": {"name": "r²SCAN", "program": "dft", "known_error": "On alloys and other crystals with few anions or none in our tests, it missed measured formation enthalpies by 0.05 eV per atom and volumes by 1.5% on average. Its competing phases and elements may have used any of our builds. Put on one zero, their energies agreed within 0.13 meV per atom in nine of ten, but about one magnetic run in fifty ended in another state."}, "notes": ["A learned potential took the relaxation's first steps, and DFT finished it. No distortion of lower symmetry was looked for, except any that an order of spins or orbitals brings, so the crystal may be unstable against one.", "The hull is built from a list of measured and predicted phases of these elements, in the same method. Most of those were relaxed by a learned potential and then loosely by DFT, which in a few left the potential's cell as it was.", "In our tests the cohesive energies of 22 transition metals missed by 0.4 eV per atom on average, and a compound carries its elements' errors in proportion.", "The states at the Fermi level are averaged over about 0.1 eV.", "A label such as Mg1 counts that element's sites, in the structure's order.", "A non-collinear magnetic order, of which none was calculated, may be lower.", "r²SCAN can give a metal moments that are too large, or that the real one lacks, and can choose the wrong order."], "caution": "Some of these results are doubtful; see the notes after them.", "structure": {"cell": {"a": 6.291, "b": 10.288, "c": 6.311, "beta": 114.15}, "sites": [["Ca", "1a", 0, 0, 0], ["Mg", "1a", 0.0287, 0, 0.5082], ["Mg", "1a", 0.5193, 0, 0.4904], ["Mg", "1b", 0.0293, 0.5, 0.9637], ["Mg", "1b", 0.0434, 0.5, 0.468], ["Mg", "1b", 0.53, 0.5, 0.9681], ["Mg", "1b", 0.5477, 0.5, 0.4679], ["Mg", "2c", 0.22, 0.2494, 0.7829], ["Mg", "2c", 0.2408, 0.2582, 0.286], ["Mg", "2c", 0.7061, 0.256, 0.7732], ["Mg", "2c", 0.73, 0.241, 0.2738], ["Ti", "1a", 0.4961, 0, 0.9852]], "relaxed_in": "r²SCAN", "before_relaxation": {"source": "a calculated one from the Alexandria database", "space_group": "Amm2", "cell": {"a": 10.402, "b": 6.431, "c": 11.254}, "sites": [["Ca", "2a", 0, 0, 0], ["Mg", "2b", 0.5, 0, 0.0051], ["Mg", "2b", 0.5, 0, 0.5027], ["Mg", "4c", 0.2385, 0, 0.3425], ["Mg", "4c", 0.2567, 0, 0.8353], ["Mg", "4d", 0, 0.2475, 0.7488], ["Mg", "4e", 0.5, 0.2467, 0.254], ["Mg", "8f", 0.251, 0.2424, 0.5872], ["Ti", "2a", 0, 0, 0.5067]]}}, "values": {"formation_energy_eV_per_atom": 0.061, "energy_above_hull_meV_per_atom": 86, "cohesive_energy_eV_per_atom": 1.86, "band_gap_eV": 0.0, "states_at_fermi_level_per_eV_per_atom": 0.39, "unenhanced_sommerfeld_coefficient_mJ_per_K2_per_mol_of_atoms": 0.93, "density_g_per_cm3": 1.91, "volume_Å3_per_atom": 23.29, "magnetic_order": "antiferromagnetic", "kind_of_order_is_decided_in_this_method": true, "net_moment_μB_per_formula_unit": 0.0, "dimensions_of_bonding": 3, "is_polar": true, "nearest_neighbours_Å": {"Mg–Mg": 3.05, "Mg–Ti": 3.07, "Ca–Ti": 3.13}, "neighbours": {"Ca": "2 Ti at 3.13 and 3.16 Å and 10 Mg at 3.14 to 3.46 Å", "Mg1": "8 Mg at 3.05 to 3.51 Å, 2 Ca at 3.14 and 3.18 Å and 2 Ti at 3.23 and 3.62 Å", "Mg2": "8 Mg at 3.13 to 3.36 Å, 2 Ti at 3.13 and 3.18 Å and 2 Ca at 3.40 and 3.46 Å [distorted anticuboctahedron]", "Mg3, Mg4, Mg5 and Mg6": "12 Mg at 3.07 to 3.50 Å [anticuboctahedron]", "Mg7": "10 Mg at 3.05 to 3.43 Å, 1 Ti at 3.07 Å and 1 Ca at 3.45 Å [anticuboctahedron]", "Mg8": "11 Mg at 3.07 to 3.59 Å and 1 Ca at 3.22 Å", "Mg9": "10 Mg at 3.07 to 3.59 Å, 1 Ca at 3.20 Å and 1 Ti at 3.45 Å", "Mg10": "1 Ti at 3.07 Å and 11 Mg at 3.10 to 3.43 Å", "Ti": "10 Mg at 3.07 to 3.62 Å and 2 Ca at 3.13 and 3.16 Å"}, "lowest_mixture_of_other_formulas": [{"formula": "Mg", "share_of_atoms": 0.75}, {"formula": "CaMg2", "space_group": "P6_3/mmc", "share_of_atoms": 0.188, "formation_energy_eV_per_atom": -0.131, "structure_is_from": "the Materials Project"}, {"formula": "Ti", "share_of_atoms": 0.062}], "energy_above_that_mixture_meV_per_atom": 86}, "notes_on_the_results": {"notes": ["The crystal's relaxation began in space group Amm2 with 16 atoms in the primitive cell, and didn't keep that symmetry.", "The formation energy is relative to fcc Ca, hcp Mg and ω-Ti (lower in r²SCAN than its usual form).", "Another structure of this formula, one from the Materials Project in space group P-6m2, lies 4 meV per atom below the crystal, which counts as a tie, and has nearly the same volume."]}, "run_times": {"relaxation_and_ground_state": ["The learned potential PET-MAD, first guess at the structure, which DFT may not use (16 atoms): 16 s on 4 vCPUs (AMD EPYC).", "r²SCAN single point, 2 runs (16 atoms): 19 s (120 k-points, light settings) and 54 s (32 k-points, spin-polarised) on 4 vCPUs (Intel Xeon).", "r²SCAN single point, 20 runs (spin-polarised): from 12 s (16 atoms, 120 k-points, light settings) to 4.5 min (32 atoms, 300 k-points) on 16 vCPUs, summing to 14 min.", "r²SCAN relaxation, 2 runs (spin-polarised): 55 s (16 atoms, 108 k-points, 6 steps) and 2.9 min (32 atoms, 54 k-points, 10 steps) on 16 vCPUs (Intel Xeon).", "r²SCAN single point with band energies (32 atoms, 300 k-points, bands at 120 k-points, spin-polarised): 5.5 min on 16 vCPUs (Intel Xeon).", "Together these used 6.4 vCPU-hours."]}}